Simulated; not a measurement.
{"formula": "Y2Ga5Al", "space_group": "I4/mmm", "property": "optical response and colour of a metal", "method": {"name": "r²SCAN", "program": "dft", "known_error": "In our tests on 21 metals, its reflectance near 633 nm missed the measured one by 4 percentage points in the median, but by 19 to 28 in copper, TiN and AuAl₂, and in an earlier test by 38 in VN."}, "notes": ["The spectrum is that of independent particles, without local fields or spin–orbit coupling. The free electrons' damping isn't calculated, but taken as 0.1 eV. The transitions between bands are smeared by 0.1 eV, and their lifetimes, which would smooth peaks and dips, are left out.", "A reflectance is a flat surface's at normal incidence, and the colour is that of its mirror reflection in daylight. They and ε are means over polarisations. The film is free-standing and has that mean ε, and the sunlight is AM1.5G. The sphere is far smaller than the wavelength, and a value for a range is a mean over photon energy.", "The lowest plasmon is taken as the first energy at which ε₁ rises through zero with an ε₂ under 2, or under 5 if that zero is sharp. The strongest peak of energy loss can lie far higher. Over 8 eV ε₁ often grazes zero, so the plasmon can be many eV wide, and another zero could have counted. Its energy hasn't been tested against measurement."], "values": {"unscreened_plasma_energy_of_free_electrons_eV": 6.57, "polarisation_of_plasmon_and_onset": "none, as they are those of the mean ε", "lowest_plasmon_eV": 14.32, "interband_onset_eV": null, "reflectance_percent": {"450 nm": 71, "550 nm": 71, "633 nm": 69, "650 nm": 69}, "permittivity_at_633_nm": {"ε1": -12, "ε2": 36}, "interband_ε2": {"0.5 eV": 48, "0.75 eV": 18, "1 eV": 15, "1.25 eV": 29, "1.5 eV": 46, "2 eV": 35, "3 eV": 14, "5 eV": 6.8}, "plasmonic_quality_−ε1/ε2_at_633_nm": 0.33, "colour_CIELAB": {"L*": 87, "a*": -2, "b*": 0, "C*": 2}, "sunlight_absorbed_by_an_opaque_piece_percent": 30, "daylight_through_a_10_nm_film_percent": 12, "width_of_hyperbolic_range_eV": 0.0, "absorption_of_a_small_sphere_in_water_um2_per_um3": {"400 to 700 nm": 9.7, "700 to 1350 nm": 3.9}, "mean_interband_ε2_from_800_to_2500_nm": 27}, "structure": {"cell": {"a": 6.036, "c": 8.398}, "sites": [["Y", "4c", 0, 0.5, 0], ["Ga", "2a", 0, 0, 0], ["Ga", "8f", 0.25, 0.25, 0.25], ["Al", "2b", 0, 0, 0.5]], "relaxed_in": "r²SCAN", "starting_structure": "a calculated one from the Alexandria database"}, "ground_state": {"method": "r²SCAN", "program": "dft", "energy_above_hull_meV_per_atom": 71, "magnetic_order": "none"}, "notes_on_the_results": {"notes": ["The mean ε₁ first rises through zero at 1.15 eV, but with an ε₂ of 24 that is too damped to count as a plasmon. The lowest zero that is sharp, or has little loss, is the plasmon at 14.32 eV.", "Up to 8 eV, the mean ε₂ of the transitions between bands has a local peak of 46 at 1.6 eV. It is already over 1 at 0.3 eV, the lowest energy that is looked at, so no onset is given. A clear window, in which it stays under 1 just above the plasmon, is looked for only where the plasmon lies under 5 eV.", "Between 0.5 and 5 eV, a small sphere of it in water absorbs with its most prominent peak at 1.09 eV, where its cross-section for each volume is 5.4 μm² per μm³ and ε is −2.8 + 21i for the polarisation that absorbs most. By 5 eV that cross-section has risen further, to 78. The sphere's plasmon needs ε₁ near −3.5 and a small ε₂."]}, "run_times": {"this_property": ["r²SCAN single point with independent-particle optics (8 atoms, 384 k-points, 192-point k-mesh for the optics, 101 bands, k·p interpolation between the k-points): 42 s on 4 vCPUs (AMD EPYC)."]}}